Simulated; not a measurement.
{"formula": "K2PbCu(NO2)6", "space_group": "Fmmm", "property": "magnetic ground state among collinear orders", "method": {"name": "r²SCAN", "program": "dft", "known_error": "On insulators without a U in our tests, it told rightly whether a magnet has a net moment or is an antiferromagnet in 124 of 135, missed measured ordered moments by 0.4 μB on average, and gave an order to 9 of 22 that really have none. Its competing phases and elements may have used one too. Put on one zero, their energies agreed within 0.13 meV per atom in nine of ten, but about one magnetic run in fifty ended in another state."}, "notes": ["The moments are spins alone, and a site's is that within a sphere whose radius is about 0.4 of its atom's shortest bond.", "A label such as N2 counts that element's sites, in the structure's order.", "The values with spin–orbit coupling rest on a further run, with no atom moved and the spins started along c. All the others leave it out."], "caution": "Some of these results are doubtful; see the notes after them.", "structure": {"cell": {"a": 10.452, "b": 10.48, "c": 10.989}, "sites": [["K", "8f", 0.25, 0.25, 0.25], ["Pb", "4a", 0, 0, 0], ["Cu", "4b", 0, 0, 0.5], ["N", "8g", 0.3057, 0, 0], ["N", "8h", 0, 0.3055, 0], ["N", "8i", 0, 0, 0.2899], ["O", "16m", 0, 0.1016, 0.2303], ["O", "16n", 0.2451, 0, 0.0971], ["O", "16o", 0.1021, 0.245, 0]], "relaxed_in": "r²SCAN", "starting_structure": "a measured one from the Crystallography Open Database"}, "values": {"magnetic_order": "ferromagnetic", "kind_of_order_is_decided_in_this_method": false, "net_moment_μB_per_formula_unit": 1.0, "magnetisation_T": 0.039, "site_moments_μB": {"Cu": 0.54, "N2": 0.04, "N1": 0.04}, "with_spin_orbit": {"sizes_of_spin_moments_μB": {"Cu": 0.54}, "net_spin_moment_μB_per_formula_unit": 1.0}, "without_it_on_the_same_k_points": {"sizes_of_spin_moments_μB": {"Cu": 0.54}, "net_spin_moment_μB_per_formula_unit": 1.0}, "list_of_orders_from_another_structure_or_filling": [{"order": "spins opposed in none of the Cu–Cu pairs at 7.40 Å and all at 7.58 Å", "energy_meV_per_magnetic_atom": -0.1}, {"order": "parallel spins", "energy_meV_per_magnetic_atom": 0}, {"order": "spins opposed in all of the Cu–Cu pairs at 7.40 Å and none at 7.58 Å", "energy_meV_per_magnetic_atom": 0.3}, {"order": "spins opposed in all of the Cu–Cu pairs at 7.40 Å and all at 7.58 Å", "energy_meV_per_magnetic_atom": 0.3}]}, "ground_state": {"method": "r²SCAN", "program": "dft", "energy_above_hull_meV_per_atom": 138}, "notes_on_the_results": {"notes": ["By their coarse meshes of k-points, the list's energies can be several meV off.", "The runs in the list of orders had another structure, spin state or filling of the orbitals than the ground state, so their energies don't measure the coupling of its spins.", "The crystal's relaxation began in space group Fm-3 with 22 atoms in the primitive cell, and didn't keep that symmetry.", "The magnetic order is undecided, since the lowest states are too close to rank with confidence. One of them has opposed spins and no net moment, and the values are for another. The spins lie 7.4 Å or more apart and hardly couple, so they would be paramagnetic at all but the lowest temperatures.", "No state is clearly lower than this one, of those found from 13 collinear starts. The list's distances and energies, per Cu, are from rougher runs with fewer k-points, on one structure close to the final one. With the two compared states relaxed and with the full k-points, the best other state lies 0.1 meV per Cu lower. That is so slight that parallel spins are shown by convention.", "The starting structure's symmetry leaves electrons in a partly filled degenerate level, so strains that split it were tried too, and led to this state.", "Parallel spins gain 123 meV per Cu on leaving the crystal's symmetry, under which the electrons share a degenerate level's orbitals equally. That comes from filling some of those orbitals rather than others, together with the distortion, and mostly from the filling if the atoms hardly move.", "Without a U, the gap in r²SCAN of a compound with moments on an open d shell can be several times too narrow."]}}